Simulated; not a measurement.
{"formula": "LiAc3Cr2O9", "space_group": "C2", "property": "relaxed structure and formation energy", "method": {"name": "r²SCAN+U (U = 1 eV on Cr)", "program": "dft", "known_error": "On oxides and halides with a U in our tests, it missed measured formation enthalpies by 0.03 eV per atom and volumes by 1% on average."}, "notes": ["A learned potential took the relaxation's first steps, and DFT finished it. No distortion of lower symmetry was looked for, except any that an order of spins or orbitals brings, so the crystal may be unstable against one.", "The values with spin–orbit coupling rest on a further run, with no atom moved and the spins started along c. All the others leave it out.", "The hull is built from a list of measured and predicted phases of these elements, in the same method. Most of those were relaxed by a learned potential and then loosely by DFT, which in a few left the potential's cell as it was.", "The energies of the metals with a U, and of O₂, F₂ and Cl₂, each have a shift that is fitted to measured formation enthalpies.", "A label such as Ac1 counts that element's sites, in the structure's order.", "The formation energy is relative to bcc Li, Cr's fitted energy, fcc Ac and O₂'s fitted energy.", "Our list of phases has no other structure of this formula, so none was compared.", "Actinium has no stable isotope, so this crystal is radioactive.", "Its gap is called direct or indirect in the zone of the magnetic cell, which is twice as large as the crystal's primitive cell and folds its bands.", "r²SCAN+U can choose the wrong magnetic order, or give one to a crystal that really has none.", "With a U, an order of the d orbitals can distort a crystal far more than it really does."], "caution": "Some of these results are doubtful; see the notes after them.", "structure": {"cell": {"a": 9.53, "b": 5.569, "c": 6.799, "beta": 90.92}, "sites": [["Li", "2a", 0, 0, 0], ["Cr", "4c", 0.1685, 0.5007, 0.6728], ["Ac", "2b", 0, 0.9976, 0.5], ["Ac", "4c", 0.1656, 0.5054, 0.1595], ["O", "2b", 0, 0.4964, 0.5], ["O", "4c", 0.0869, 0.27, 0.8243], ["O", "4c", 0.0885, 0.748, 0.826], ["O", "4c", 0.172, 0.012, 0.1794], ["O", "4c", 0.2453, 0.7381, 0.4917]], "relaxed_in": "r²SCAN+U (U = 1 eV on Cr)", "before_relaxation": {"source": "a calculated one from the Alexandria database", "space_group": "P-3m1", "cell": {"a": 5.575, "c": 6.88}, "sites": [["Li", "1a", 0, 0, 0], ["Cr", "2d", "1/3", "2/3", 0.3269], ["Ac", "1b", 0, 0, 0.5], ["Ac", "2d", "1/3", "2/3", 0.8423], ["O", "3f", 0.5, 0, 0.5], ["O", "6i", 0.1731, 0.8269, 0.174]]}}, "values": {"formation_energy_eV_per_atom": -3.052, "energy_above_hull_meV_per_atom": 0, "band_gap_eV": 0.97, "gap_is_direct": false, "least_direct_gap_eV": 0.98, "density_g_per_cm3": 8.62, "volume_Å3_per_atom": 12.03, "magnetic_order": "antiferromagnetic", "kind_of_order_is_decided_in_this_method": true, "net_moment_μB_per_formula_unit": 0.0, "formation_energy_with_spin_orbit_eV_per_atom": -3.047, "band_gap_with_spin_orbit_eV": 0.94, "dimensions_of_bonding": 3, "is_polar": true, "nearest_neighbours_Å": {"Cr–O": 1.81, "Li–O": 2.03, "Ac–O": 2.7}, "neighbours": {"Li": "6 O (4 at 2.03 and 2 at 2.10 Å) [LiO₆ octahedron]", "Cr": "6 O at 1.81 to 2.02 Å [CrO₆ octahedron, uneven bonds, angles 87 to 94°]", "Ac1 and Ac2": "12 O at 2.70 to 2.91 Å [AcO₁₂ cuboctahedron]", "O1 and O5": "2 Cr at 1.96 to 2.02 Å (175 to 179° apart) and 4 Ac at 2.70 to 2.91 Å", "O2, O3 and O4": "1 Cr at 1.81 to 1.89 Å, 1 Li at 2.03 to 2.10 Å and 4 Ac at 2.72 to 2.82 Å"}, "shortest_distances_of_other_pairs_Å": {"Cr–Ac": 3.31, "Li–Ac": 3.35, "Ac–Ac": 3.8, "Li–Cr": 3.83, "Cr–Cr": 3.95}, "lowest_mixture_of_other_formulas": [{"formula": "AcCrO3", "space_group": "Pnma", "share_of_atoms": 0.407, "formation_energy_eV_per_atom": -3.197, "structure_is_by_analogy": true}, {"formula": "Ac2CrO6", "space_group": "C2/c", "share_of_atoms": 0.267, "formation_energy_eV_per_atom": -3.024, "structure_is_by_analogy": true}, {"formula": "Li3CrO4", "space_group": "Pmn2_1", "share_of_atoms": 0.178, "formation_energy_eV_per_atom": -2.174, "structure_is_from": "the Materials Project"}, {"formula": "Ac2O3", "space_group": "P-3m1", "share_of_atoms": 0.148, "formation_energy_eV_per_atom": -3.688, "structure_is_from": "the Materials Project"}], "energy_above_that_mixture_meV_per_atom": -10}, "notes_on_the_results": {"notes": ["The crystal's relaxation began in space group P-3m1 with 15 atoms in the primitive cell, and didn't keep that symmetry.", "Through its 6 O, Li shares faces with 8 Ac, and corners with 6 Cr. Through its 6 O, Cr shares faces with 8 Ac, and corners with 3 Li and 3 Cr (Cr–O–Cr 175 to 179°). Through its 12 O, Ac1 shares faces with 2 Li, 6 Cr and 6 Ac, and corners with 12 Ac. Through its 12 O, Ac2 shares faces with 3 Li, 5 Cr and 6 Ac, and corners with 12 Ac.", "Occupations of the d shells' natural orbitals, out of 1 for each spin, with U = 1 eV on Cr: Cr, majority 0.98, 0.97, 0.43, 0.37, 0.34 and minority 0.34, 0.32, 0.21, 0.16, 0.15.", "The electrons with a U may settle in several states, and this is the lowest that a search found in this cell. The orbitals with a U have less symmetry than the starting structure, and the atoms were free to follow.", "In our tests on oxides of tetravalent or pentavalent Cr, so narrow a gap in r²SCAN with a U was typically a quarter of HSE06's. So it may be several times too narrow, though the only one that we could set against measurement was too wide."]}, "run_times": {"relaxation_and_ground_state": ["The learned potential PET-OMat, first guess at the structure, which DFT may not use (15 atoms): 10 s on 4 vCPUs (Intel Xeon).", "r²SCAN+U single point, 12 runs (15 atoms): from 28 s to 1.9 min (both of those: 4×4×4 k-mesh, spin-polarised) on 4 vCPUs (AMD EPYC), summing to 15 min.", "r²SCAN+U single point, 21 runs (spin-polarised): from 29 s (15 atoms, 120 k-points, light settings) to 3.0 min (30 atoms, 72 k-points, light settings) on 16 vCPUs (AMD EPYC), summing to 32 min.", "r²SCAN+U search for the lowest filling of the orbitals, 4 runs (spin-polarised, light settings): from 76 s (30 atoms, 8 k-points) to 4.1 min (15 atoms, 18 k-points) on 4 vCPUs, summing to 9.0 min.", "r²SCAN+U relaxation, 9 runs (spin-polarised): from 2.5 min (15 atoms, 240 k-points, 2 steps) to 49 min (30 atoms, 64 k-points, 23 steps) on 16 vCPUs (AMD EPYC), summing to 1.9 h.", "r²SCAN+U single point with band energies, 4 runs (30 atoms, spin-polarised): from 91 s (45 k-points, bands at 17 k-points) to 4.8 min (144 k-points, bands at 218 k-points) on 16 vCPUs (AMD EPYC), summing to 13 min.", "r²SCAN+U+SOC single point with band energies (30 atoms, 45 k-points, bands at 17 k-points): 11 min on 16 vCPUs (AMD EPYC).", "Together these used 47 vCPU-hours."]}}